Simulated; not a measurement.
{"formula": "Y2Mg3In", "space_group": "Fmmm", "property": "magnetic ground state among collinear orders", "method": {"name": "r²SCAN", "program": "dft", "known_error": "On metals with no moment on V to Ni or in an f shell in our tests, it told rightly whether a magnet has a net moment or is an antiferromagnet in 4 of 7, gave moments to 7 of 18 that have no magnetic order, and made weak magnets' moments several times too large. Its competing phases and elements may have used any of our builds. Put on one zero, their energies agreed within 0.13 meV per atom in nine of ten, but about one magnetic run in fifty ended in another state."}, "notes": ["The moments are spins alone, and a site's is that within a sphere whose radius is about 0.4 of its atom's shortest bond.", "A label such as Y1 counts that element's sites, in the structure's order.", "The polarisation is averaged over about 0.1 eV."], "caution": "Some of these results are doubtful; see the notes after them.", "structure": {"cell": {"a": 7.023, "b": 10.118, "c": 17.474}, "sites": [["Y", "8f", 0.25, 0.25, 0.25], ["Y", "8g", 0.2491, 0, 0], ["Mg", "8i", 0, 0, 0.3325], ["Mg", "16m", 0, 0.2479, 0.0832], ["In", "8i", 0, 0, 0.1658]], "relaxed_in": "r²SCAN", "starting_structure": "a calculated one from the Alexandria database"}, "values": {"magnetic_order": "ferromagnetic", "kind_of_order_is_decided_in_this_method": true, "net_moment_μB_per_formula_unit": 0.66, "magnetisation_T": 0.05, "site_moments_μB": {"Y1": 0.14, "Y2": 0.17}, "spin_polarisation_at_fermi_level_percent": 7, "list_of_orders": [{"order": "parallel spins", "energy_meV_per_magnetic_atom": 0}, {"order": "parallel spins (0.2 μB on only half of the Y)", "energy_meV_per_magnetic_atom": 3.1}, {"order": "no moments", "energy_meV_per_magnetic_atom": 4.6}]}, "ground_state": {"method": "r²SCAN", "program": "dft", "energy_above_hull_meV_per_atom": 52}, "notes_on_the_results": {"notes": ["By their coarse meshes of k-points, the list's energies can be several meV off.", "DFT often gives a metal weak moments that the real one lacks, so this one's may not be real.", "This is the lowest state found from 11 collinear starts. The list's distances and energies, per Y, are from rougher runs with fewer k-points, on the structure relaxed from parallel spins. With the full k-points, and relaxed only where that promised a gain, the best other state lies 4.1 meV per Y higher."]}}